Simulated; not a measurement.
{"formula": "AgCrF6", "space_group": "P-1", "property": "electric field gradients and quadrupole couplings", "method": {"name": "r²SCAN+U+rVV10 (U = 1 eV on Cr)", "program": "dft", "known_error": "In our tests on 74 crystals, none a known magnet or with a U, 83 quadrupole couplings lay typically 10% from the measured ones, but small ones can be far off, and in four salts with nearly degenerate d orbitals Fe's Mössbauer splittings were mostly 1.6 to 3 times too large."}, "notes": ["The gradients are for atoms at rest. Vzz is the tensor's principal value of largest size. A coupling is the size of eQVzz/h, for the isotope's tabulated quadrupole moment Q (Stone, IAEA, INDC(NDS)-0833, 2021). A site's number counts its element's sites in the structure's order.", "The gradients are those of the magnetic state, whose order, uneven filling of the orbitals or slight distortion can give a site a gradient or an asymmetry that the structure's symmetry forbids. Where it makes a site's atoms differ, the largest is given. An NQR line leaves out the hyperfine field of that order, which would split it.", "The remaining notes are on the crystal's structure and ground state.", "r²SCAN+U+rVV10 can choose the wrong magnetic order, or give one to a crystal that really has none.", "With a U, an order of the d orbitals can distort a crystal far more than it really does."], "caution": "Some of these results are doubtful; see the notes after them.", "values": {"sites": {"Ag": {"Vzz_1e21_V_per_m2": -18.5, "asymmetry": 0.37}, "Cr": {"Vzz_1e21_V_per_m2": -7.8, "asymmetry": 0.8, "Vzz_axis": "towards a neighbouring F", "isotope": "53Cr", "quadrupole_coupling_size_MHz": 28.3, "highest_NQR_line_MHz": 15.6}, "F1": {"Vzz_1e21_V_per_m2": 9.27, "asymmetry": 0.94}, "F2": {"Vzz_1e21_V_per_m2": 11.8, "asymmetry": 0.33}, "F3": {"Vzz_1e21_V_per_m2": 12.9, "asymmetry": 0.67}}}, "structure": {"cell": {"a": 4.845, "b": 4.95, "c": 5.362, "alpha": 113.64, "beta": 91.51, "gamma": 118.93}, "sites": [["Ag", "1a", 0, 0, 0], ["Cr", "1f", 0.5, 0, 0.5], ["F", "2i", 0.1284, 0.5903, 0.2852], ["F", "2i", 0.2753, 0.1542, 0.7207], ["F", "2i", 0.4389, 0.1729, 0.2652]], "relaxed_in": "r²SCAN+U+rVV10 (U = 1 eV on Cr)", "starting_structure": "a calculated one from the Alexandria database"}, "ground_state": {"method": "r²SCAN+U+rVV10", "program": "dft", "energy_above_hull_meV_per_atom": 0, "magnetic_order": "ferrimagnetic"}, "notes_on_the_results": {"notes": ["By Löwdin's projections, Cr's d orbitals hold 3.94 electrons, and dxy + dx²−y² − (dxz + dyz)/2 − dz² is −0.46, with z along the axis of Vzz. These counts move charge from anions to cations, so they compare only between sites with like neighbours, and to about 0.03 electron. A positive imbalance makes Vzz more positive, but uneven p orbitals, which aren't counted, often outweigh it.", "Where the asymmetry is near 1, Vzz's sign and axis say little.", "The remaining notes are on the crystal's structure and ground state.", "The crystal's relaxation began in space group C2/m with 8 atoms in the primitive cell, and didn't keep that symmetry.", "The electrons with a U may settle in several states, and this is the lowest that a search found in this cell.", "The crystal has moments on Ag, which has no U, and in our tests on such compounds the gap in r²SCAN+U+rVV10 was typically a third of HSE06's."]}, "run_times": {"this_property": ["r²SCAN+U+rVV10 single point with electric field gradients (8 atoms, 432 k-points, spin-polarised): 36 s on 16 vCPUs (AMD EPYC).", "r²SCAN+U+rVV10 single point (8 atoms, 432 k-points, spin-polarised): 39 s on 16 vCPUs (AMD EPYC).", "Together these used 20 vCPU-minutes."]}}